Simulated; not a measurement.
{"formula": "C16H14BrNO4", "space_group": "P2_1", "property": "refractive index and optical absorption", "method": {"name": "r²SCAN+rVV10 by independent particles, moved to HSE06's gap, without excitons, local fields, phonons or spin–orbit coupling", "program": "dft", "known_error": "In our tests on three crystals of molecules or rare-gas atoms the refractive index was 6 to 9% too high, partly because their relaxed cells are denser than the measured ones."}, "notes": ["The onsets rest on HSE06's gap, which is too narrow in such crystals, and leave out excitons, which lower a real edge and so take back much of that error, or reverse it. In our two tests, that gap lay 0.3 and 0.4 eV above the measured edge of absorption.", "Coordinates of k are in the reciprocal axes of the conventional cell.", "The remaining notes are on the crystal's structure and ground state.", "In a crystal of molecules, the gap in r²SCAN+rVV10 was typically 35 to 45% narrower than by G₀W₀ in our tests."], "values": {"refractive_index_at_long_wavelengths": 1.73, "electronic_permittivity": 2.98, "refractive_index_at_589_nm": 1.76, "refractive_index_at_589_nm_by_polarisation": {"perpendicular to the bc plane": 1.72, "along c": 1.77, "along b": 1.78}, "birefringence_at_long_wavelengths": 0.053, "birefringence_at_589_nm": 0.057, "abbe_number": 35, "onset_of_direct_absorption_at_1_per_μm_eV": 4.82, "onset_above_band_gap_eV": 0.03, "onset_of_direct_absorption_at_10_per_μm_eV": 5.5, "direct_absorption_at_589_nm_per_μm": 0, "efficiency_of_an_ideal_solar_cell_0.5_μm_thick_by_direct_absorption_percent": 0.0}, "structure": {"cell": {"a": 11.5, "b": 5.468, "c": 11.622, "beta": 111.25}, "sites": [["C", "2a", 0.0204, 0.0011, 0.38], ["C", "2a", 0.0158, 0.8277, 0.2747], ["C", "2a", 0.1098, 0.9064, 0.2187], ["C", "2a", 0.1465, 0, 0.483], ["C", "2a", 0.1983, 0.6349, 0.3741], ["C", "2a", 0.2268, 0.7676, 0.4999], ["C", "2a", 0.2182, 0.7974, 0.278], ["C", "2a", 0.244, 0.7691, 0.8886], ["C", "2a", 0.2746, 0.5588, 0.9608], ["C", "2a", 0.2918, 0.8065, 0.796], ["C", "2a", 0.3518, 0.3837, 0.9386], ["C", "2a", 0.3691, 0.6313, 0.7733], ["C", "2a", 0.3981, 0.4195, 0.8447], ["C", "2a", 0.4179, 0.0103, 0.551], ["C", "2a", 0.43, 0.6747, 0.68], ["C", "2a", 0.4545, 0.3435, 0.2671], ["H", "2a", -0.0036, 0.1897, 0.3495], ["H", "2a", 0.0466, 0.4323, 0.5802], ["H", "2a", 0.0792, 0.3019, 0.7908], ["H", "2a", 0.1928, 0.6411, 0.5538], ["H", "2a", 0.1823, 0.9038, 0.9046], ["H", "2a", 0.2369, 0.531, 0.0329], ["H", "2a", 0.2459, 0.4588, 0.3883], ["H", "2a", 0.2686, 0.9717, 0.7405], ["H", "2a", 0.3071, 0.8271, 0.2691], ["H", "2a", 0.3753, 0.2173, 0.9929], ["H", "2a", 0.3676, 0.2497, 0.2563], ["H", "2a", 0.4573, 0.282, 0.8266], ["H", "2a", 0.4562, 0.4993, 0.651], ["H", "2a", 0.4496, 0.4253, 0.18], ["O", "2a", 0.0656, 0.5976, 0.3286], ["O", "2a", 0.1817, 0.1711, 0.5538], ["O", "2a", 0.3842, 0.149, 0.4636], ["O", "2a", 0.4715, 0.5376, 0.355], ["N", "2a", 0.3556, 0.8152, 0.5719], ["Br", "2a", 0.0758, 0.1564, 0.1004]], "relaxed_in": "r²SCAN+rVV10", "starting_structure": "a measured one from the Crystallography Open Database"}, "ground_state": {"method": "r²SCAN+rVV10", "program": "dft", "energy_above_hull_meV_per_atom": 285, "magnetic_order": "none"}, "notes_on_the_results": {"notes": ["Every transition is moved up by 1.09 eV, which makes the least direct gap 4.80 eV, as in HSE06. That is also its band gap.", "The transition across r²SCAN+rVV10's least direct gap, at a point near k = (0.48, 0.36, −0.48), is forbidden or nearly so: its Kane energy 2|p|²/m is under 0.01 eV. The first transition at that point whose mean Kane energy is 1 eV or more lies 1.34 eV higher.", "Some polarisation reaches 1 per μm at 4.81 eV, and at 5.23 eV all of them do, a spread of 0.43 eV. The first polarisation lies along b and the last at 14° from a, 90° apart. In between, the strongest absorption falls back to 0.33 per μm, at 5.12 eV.", "Up to 12 eV, the mean ε₂, smoothed by 0.1 eV, has peaks of 4.8 at 6.3 eV, 1.1 at 7.0 eV, 2.7 at 8.8 eV and 2.4 at 10.8 eV."]}, "run_times": {"this_property": ["HSE06 single point with band energies (72 atoms, 12 k-points, bands at 8 k-points): 39 s on 32 vCPUs (AMD EPYC).", "r²SCAN+rVV10 single point with independent-particle optics (72 atoms, 32 k-points, 16-point k-mesh for the optics, 283 bands, k·p interpolation between the k-points): 54 s on 16 vCPUs (AMD EPYC).", "r²SCAN+rVV10 single point with independent-particle optics (72 atoms, 32 k-points, 1 k-point for the optics, 107 empty bands): 51 s on 16 vCPUs (AMD EPYC).", "Together these used 49 vCPU-minutes."]}}